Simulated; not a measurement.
{"formula": "CuGaO2", "space_group": "R-3m", "property": "barrier to an ion's migration", "of": {"ion": "Cu", "charge": 1, "mechanism": "interstitial", "path": "the easiest"}, "method": {"name": "HSE06 in a supercell, on paths from nudged elastic bands in the learned potential PET-MAD", "program": "The DFT code, with UPET 0.3.1 and ASE 3.30 for the paths", "known_error": "In our tests on 21 barriers of charged defects in insulators, nearly all of them vacancies, HSE06 missed the measured one by 0.16 eV on average and was too low in 17, where r²SCAN missed by 0.13 eV."}, "notes": ["The barrier is the least energy, above the lowest form of one isolated interstitial, at which the hops that were found join into an endless path. The energy to make the interstitial, its binding to other defects, and zero-point motion are left out.", "The supercell has 64 atoms and repeats every 8.9 Å, with the crystal's lattice held. The interstitial is made by adding Cu⁺, against a uniform background charge, so no polaron goes with it. The lattice is r²SCAN's, and HSE06's own could give another barrier. The potential has no notion of charge, so its own energies may be those of another charge.", "The potential's own values, the hops' lengths, the neighbours at the saddle and the size corrections come from structures that the learned potential PET-MAD relaxed and DFT didn't. The potential was trained on r²SCAN, and has no notion of charge.", "Each energy has its own size correction, for the strain between the defect and its periodic copies, which the potential finds in a cell of 256 atoms.", "HSE06 samples the supercell's whole zone with one special k-point.", "Fixed settings of the search for hops, unless a run says otherwise: BFGS relaxes the defect's forms to 0.015 eV/Å or for 150 steps, whichever comes first. A band starts with 5 to 9 images between its ends, and has springs of 1 eV/Å² and the improved tangent. FIRE moves it to 0.3 eV/Å or for 25 steps, and then, with its top image climbing and looser limits for the others, to 0.04 eV/Å or for 80 steps. A band that passes a resting place is split there. A top image that hasn't settled is then moved on its own, by BFGS. A hop is given up if its ends relax to other places, if over 0.12 eV/Å is left on its top image, or if an atom jumps over 2.2 Å between images. In a larger cell BFGS relaxes each form and saddle to 0.01 eV/Å or for 110 steps, with a saddle kept from moving along its band. Any band still running 120 minutes into the search is stopped, and so is any relaxation at 180 minutes.", "Fixed settings of DFT's correction of a hop: it takes up to 10 quasi-Newton steps, which start from the potential's force constants and move no atom over 0.2 Å. They end once the next is predicted to change the energy by under 0.02 eV, or 0.06 after the last that is allowed, and that change is added. A saddle whose first forces reach 0.15 eV/Å (rms) is also tested by a step off it, if any step is left. HSE06 takes its own such steps after the semilocal functional's, from that one's geometry and force constants wherever it has settled the cell.", "The remaining notes are on the crystal's structure and ground state.", "r²SCAN puts Cu's and Ag's filled d levels too high, so such a compound's gap is typically 0.8 to 1.5 eV too narrow, and can close."], "caution": "Some of these results are doubtful; see the notes after them.", "structure": {"cell": {"a": 2.966, "c": 17.148}, "sites": [["Cu", "3a", 0, 0, 0], ["Ga", "3b", 0, 0, 0.5], ["O", "6c", 0, 0, 0.1079]], "relaxed_in": "r²SCAN", "starting_structure": "a calculated one from the Materials Project"}, "values": {"barrier_eV": 0.12, "path_crosses_the_crystal": "in the ab plane", "hops_calculated_in_DFT": [{"between": "form A and form A", "length_Å": 1.95, "saddle_above_the_lowest_form_eV": 0.12}], "neighbours_of_the_moving_ion": {"at_the_limiting_saddle": "2 O at 2.12 Å and 1 Ga at 2.66 Å", "nearest_other_atom_there": "Cu at 2.22 Å", "nearest_O_there_had_they_not_moved": "2.09 Å"}, "size_correction_in_the_barrier_eV": -0.01, "by_the_learned_potential_alone": {"barrier_eV": 0.15, "energies_along_the_limiting_hop_without_size_correction_eV": [0.01, 0.09, 0.15, 0.16, 0.15, 0.07, 0.0], "limiting_hop_bows_by_Å": 0.4}}, "ground_state": {"method": "r²SCAN", "program": "dft", "energy_above_hull_meV_per_atom": 0, "magnetic_order": "none"}, "notes_on_the_results": {"notes": ["As the potential relaxes it, without DFT, the interstitial can rest in several forms. Form A is at (0.00, 0.00, 0.31), with 3 O at 2.21 Å, 3 more O at 2.92 Å and 4 Ga at 2.96 to 3.28 Å. Form B, which is 0.17 eV higher, is a pair of Cu atoms 2.22 Å apart, in place of one on a site of Cu.", "For the saddle, DFT's energy is that of a structure which the potential relaxed and DFT didn't, since DFT's forces on it were already small.", "For comparison, r²SCAN by the DFT code puts the limiting saddle 0.09 eV above the same form of the interstitial, with the same correction for the cell's size, where HSE06 has 0.12. The semilocal functional's forces were already small for the interstitial and the saddle, which it left as the potential had relaxed them.", "On the interstitial as the potential had relaxed it, HSE06 found forces of 0.08 eV/Å (rms), and took 1 step, which moved atoms by up to 0.05 Å. On the saddle as the potential had relaxed it, HSE06 found forces of 0.06 eV/Å (rms), so small that the gain from relaxing was only estimated.", "In the supercell the potential has 0.16 eV for the saddle that limits its own easiest path, and on the same structures, with no atom moved, a second potential, PET-OMat, has 0.06 eV.", "The search follows a limited number of forms and hops, and can miss a lower path. Of 40 candidate hops, 20 were followed to a saddle, and 14 of those proved to be several hops in a row."]}, "run_times": {"this_property": ["HSE06 single point, 4 runs: from 9 s (4 atoms, 196 k-points) to 2.9 min (65 atoms, 1 k-point, charged cell) on 16 vCPUs (AMD EPYC), summing to 7.0 min.", "r²SCAN single point, 3 runs: from 2 s (4 atoms, 196 k-points) to 51 s (65 atoms, 1 k-point, charged cell) on 4 vCPUs (AMD EPYC), summing to 1.7 min.", "The learned potential PET-MAD, relaxations and nudged elastic bands for an interstitial's hops (65 atoms, at least 20 paths, minima and saddles relaxed again with 257 atoms): 1.9 h on 16 vCPUs (Intel Xeon).", "The learned potential PET-MAD, finite-difference Hessian to precondition DFT's steps, 2 runs (65 atoms): 42 to 46 s each on 4 vCPUs (Intel Xeon).", "Together these used 32 vCPU-hours."]}}